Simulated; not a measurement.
{"formula": "KZnMnBr5", "space_group": "C2/c", "property": "refractive index and optical absorption", "method": {"name": "r²SCAN+U+rVV10 by independent particles, moved to HSE06's gap, without excitons, local fields, phonons or spin–orbit coupling", "program": "dft", "known_error": "We have no test on magnets, and in our tests on 54 other crystals with direct gaps over 1.2 eV, it missed the refractive index measured below the gap by 3% on average."}, "notes": ["In a magnet one shift for all transitions is crude, and those within an ion's own shell, which colour many such crystals, are missing.", "The onsets share the error of HSE06's gap. We have no test on such salts of divalent manganese, and in our tests on ten ionic halides without moments, to which it gave 4 to 6 eV, HSE06 was 1.1 to 2.6 eV narrower than the measured band gap.", "The remaining notes are on the crystal's structure and ground state.", "In our tests on five chlorides and bromides, the gap in r²SCAN with a U was up to 1.5 eV too narrow.", "r²SCAN+U+rVV10 can choose the wrong magnetic order, or give one to a crystal that really has none."], "values": {"refractive_index_at_long_wavelengths": 1.84, "electronic_permittivity": 3.39, "refractive_index_at_589_nm": 1.88, "refractive_index_at_589_nm_by_polarisation": {"at 6° from a": 1.87, "along b": 1.88, "nearly perpendicular to the ab plane": 1.91}, "birefringence_at_long_wavelengths": 0.036, "birefringence_at_589_nm": 0.041, "abbe_number": 28, "onset_of_direct_absorption_at_1_per_μm_eV": 4.73, "onset_above_band_gap_eV": 0.41, "onset_of_direct_absorption_at_10_per_μm_eV": 5.02, "direct_absorption_at_589_nm_per_μm": 0, "efficiency_of_an_ideal_solar_cell_0.5_μm_thick_by_direct_absorption_percent": 0.0}, "structure": {"cell": {"a": 9.016, "b": 11.936, "c": 9.579, "beta": 112.19}, "sites": [["K", "4e", 0, 0.3506, 0.25], ["Zn", "4e", 0, 0.6852, 0.25], ["Mn", "4a", 0, 0, 0], ["Br", "4e", 0, 0.0799, 0.25], ["Br", "8f", 0.1225, 0.2047, 0.6134], ["Br", "8f", 0.1874, 0.4294, 0.9473]], "relaxed_in": "r²SCAN+U+rVV10 (U = 1.7 eV on Mn)", "starting_structure": "a calculated one from the Alexandria database"}, "ground_state": {"method": "r²SCAN+U+rVV10", "program": "dft", "energy_above_hull_meV_per_atom": 24, "magnetic_order": "antiferromagnetic"}, "notes_on_the_results": {"notes": ["Every transition is moved up by 0.68 eV, which makes the least direct gap 4.48 eV, as in HSE06. The band gap in HSE06 is 4.32 eV, and without phonons nothing is absorbed between the two.", "The transition across r²SCAN+U+rVV10's least direct gap is forbidden or nearly so: its Kane energy 2|p|²/m is under 0.01 eV. The first transition at that point whose mean Kane energy is 1 eV or more lies 0.27 eV higher.", "Some polarisation reaches 1 per μm at 4.65 eV, and at 4.80 eV all of them do, a spread of 0.15 eV. The first polarisation lies at 33° from c and the last at 19° from a, 81° apart.", "Up to 11 eV, the mean ε₂, smoothed by 0.1 eV, has peaks of 3.0 at 6.2 eV and 4.6 at 9.2 eV."]}, "run_times": {"this_property": ["HSE06 single point with band energies (32 atoms, 6 k-points, bands at 7 k-points, spin-polarised): 1.9 min on 32 vCPUs (Intel Xeon).", "r²SCAN+U+rVV10 single point with independent-particle optics (32 atoms, 48 k-points, 24-point k-mesh for the optics, 329 bands, k·p interpolation between the k-points, spin-polarised): 4.3 min on 16 vCPUs (Intel Xeon).", "r²SCAN+U+rVV10 single point with independent-particle optics (32 atoms, 48 k-points, 1 k-point for the optics, 100 empty bands, spin-polarised): 4.9 min on 16 vCPUs (Intel Xeon).", "Together these used 3.5 vCPU-hours."]}}